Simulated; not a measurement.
{"material": "amorphous Si₀.₈Nd₀.₂O₁.₉ on 4H-SiC", "family": "amorphous insulators on GaN and silicon carbide", "design": {"channel": "4H-SiC", "host": "Si", "guest": "Nd", "share": 0.2, "nitrogen": 0}, "what": "one cell of amorphous Si₀.₈Nd₀.₂O₁.₉", "formula": "Nd8O76Si32", "method": "Quenched from the melt with the learned potential PET-MAD, which also gave the vibrations, and relaxed with its cell in r²SCAN (our DFT code). The gap with vibrations is from one snapshot, so its difference from the gap at rest is noisy. A gap is at Γ. It passes over one filled level for every 20 anions, and up to as many empty ones that are spread over fewer than ten atoms. The optical permittivity is from r²SCAN in VASP.", "check_against_measurements": {"summary": "Barriers for holes were compared with 18 photoemission values from three groups, mostly of simple oxides on GaN. A change of insulator within one group's values was 0.63 eV off, against 1.03 eV for predicting no change, but among the metal oxides alone it was hardly better than predicting no change. Barriers for electrons failed the same check (1.6 eV off, no better than no change), and oxynitrides, the interface's own dipole and the other properties are unchecked.", "properties": {"barrier for holes": {"bar": "missed, with an error in a change of 0.63 eV, where 0.5 was allowed and predicting no change gives 1.03", "least_change_taken_as_resolved": "0.65 eV"}}, "failed": {"barrier for electrons": "an error in a change of 1.63 eV, against a bar of 0.50 and 1.60 for predicting no change"}}, "known_limit": "Against 12 measured cases on GaN and SiC, ten of this method's conduction edges were within about 0.8 eV, as often high as low. MgO's was about 3 eV too low, and that of an oxide of Al and Ti 1.5 eV too high. So a change in the barrier for electrons between insulators was no better than predicting none. Where our DFT code holds a lanthanide's 4f shell in the core, it uses pslibrary's PAW files with an added f projector. That projector was set by agreement with VASP, so a repeat in VASP isn't wholly independent.", "caveats": ["The learned potential treated Nd as La. DFT has Nd with its 4f shell in the core, so the edges leave out any 4f levels.", "By our own rule, a cell is partly crystallised if its cations' strongest Bragg peak is over half a perfect crystal's. Glassy ones have 0.15 to 0.4 of it, and some lie between.", "The hybrid's gaps of these glasses can miss those of real films by about 2 eV either way. Silica's is 9.9 eV against a measured 8.9 (Afanas'ev and Stesmans, 2000), and MgO's barriers on GaN are 2.3 eV for holes and 0.1 for electrons, against a measured 1.2 and 2.8 (Supardan and colleagues, 2019)."], "quench_ps": 13.8, "partly_crystallised": false, "density_g_cm3": 3.198, "optical_permittivity_zz": 2.492, "gap_ev": {"r2scan": 4.901, "hse06": 5.979, "dielectric_dependent_pbe0": 8.197, "dielectric_dependent_pbe0_with_vibrations": 7.952}, "cations": {"Nd": {"anions_around": 6.5, "median_bond_angstrom": 2.482}, "Si": {"anions_around": 4.0, "median_bond_angstrom": 1.622}}, "largest_force_left_ev_angstrom": 0.049, "structure_from_learned_potential": {"lattice_angstrom": [[11.995, 0.0, 0.0], [0.0, 11.995, 0.0], [0.0, 0.0, 11.995]], "sites_fractional": [["O", 0.7247, 0.2228, 0.9238], ["O", 0.9737, 0.458, 0.6061], ["O", 0.9984, 0.6579, 0.6959], ["O", 0.2435, 0.5756, 0.3334], ["Si", 0.1775, 0.6847, 0.2933], ["O", 0.4317, 0.2071, 0.5902], ["O", 0.1121, 0.7897, 0.9798], ["Si", 0.9765, 0.2094, 0.1978], ["Si", 0.9476, 0.3244, 0.5936], ["Si", 0.4125, 0.9413, 0.4711], ["O", 0.2229, 0.2008, 0.4868], ["Nd", 0.9259, 0.9615, 0.1963], ["Si", 0.3072, 0.9076, 0.2531], ["O", 0.457, 0.9908, 0.9561], ["Si", 0.9301, 0.949, 0.7599], ["O", 0.0734, 0.7118, 0.3754], ["Si", 0.0412, 0.5313, 0.6981], ["Si", 0.6681, 0.8233, 0.1591], ["Si", 0.1597, 0.3133, 0.4519], ["Si", 0.8856, 0.7199, 0.6538], ["O", 0.3736, 0.5203, 0.7811], ["O", 0.5145, 0.3506, 0.1599], ["O", 0.9495, 0.7425, 0.1112], ["O", 0.4075, 0.9219, 0.7267], ["Si", 0.2986, 0.5953, 0.6976], ["Si", 0.065, 0.6927, 0.0594], ["O", 0.3937, 0.4138, 0.334], ["O", 0.7777, 0.6446, 0.6674], ["O", 0.6035, 0.7841, 0.2717], ["O", 0.3006, 0.1041, 0.0731], ["O", 0.2074, 0.4845, 0.9191], ["Nd", 0.9309, 0.0897, 0.497], ["O", 0.8315, 0.2693, 0.5521], ["O", 0.8735, 0.5414, 0.1905], ["O", 0.2078, 0.0021, 0.2478], ["O", 0.2599, 0.7905, 0.2958], ["Si", 0.4375, 0.706, 0.5443], ["Si", 0.6938, 0.4937, 0.4077], ["O", 0.0139, 0.984, 0.6608], ["O", 0.3184, 0.0226, 0.5195], ["O", 0.6187, 0.1116, 0.7209], ["O", 0.9887, 0.9499, 0.8836], ["O", 0.9709, 0.9141, 0.3868], ["O", 0.5152, 0.0741, 0.153], ["O", 0.958, 0.3389, 0.2294], ["Si", 0.5488, 0.8902, 0.9386], ["O", 0.6142, 0.4145, 0.9639], ["O", 0.9512, 0.1272, 0.306], ["O", 0.7519, 0.3446, 0.1658], ["O", 0.6526, 0.948, 0.8745], ["O", 0.3626, 0.9074, 0.1312], ["O", 0.7403, 0.0506, 0.4975], ["Si", 0.8432, 0.4123, 0.2332], ["Si", 0.0759, 0.4669, 0.9372], ["O", 0.5196, 0.6848, 0.4434], ["O", 0.4044, 0.9417, 0.3388], ["Si", 0.27, 0.4486, 0.3665], ["O", 0.355, 0.6037, 0.5725], ["O", 0.5077, 0.7247, 0.6614], ["O", 0.2609, 0.1189, 0.6936], ["O", 0.3689, 0.8204, 0.5196], ["Nd", 0.6266, 0.2373, 0.5491], ["Si", 0.1839, 0.0778, 0.1356], ["O", 0.1078, 0.1834, 0.1638], ["Nd", 0.6713, 0.1808, 0.1147], ["O", 0.2318, 0.4212, 0.4977], ["O", 0.1013, 0.9929, 0.0625], ["O", 0.034, 0.5807, 0.9968], ["O", 0.9126, 0.755, 0.5254], ["O", 0.3214, 0.3109, 0.829], ["O", 0.4009, 0.4428, 0.9906], ["O", 0.1749, 0.5484, 0.6848], ["O", 0.1806, 0.3523, 0.322], ["O", 0.5833, 0.8404, 0.0571], ["Si", 0.8568, 0.6734, 0.1867], ["Si", 0.6911, 0.0073, 0.7579], ["Si", 0.4322, 0.7954, 0.7546], ["Si", 0.6645, 0.9448, 0.5302], ["O", 0.5674, 0.2689, 0.3624], ["O", 0.6564, 0.45, 0.5308], ["Nd", 0.2149, 0.9326, 0.6848], ["Si", 0.4153, 0.0262, 0.0831], ["O", 0.6805, 0.9129, 0.6602], ["Nd", 0.6488, 0.5244, 0.7092], ["O", 0.6898, 0.8323, 0.4622], ["Si", 0.5024, 0.3622, 0.0251], ["O", 0.5951, 0.4816, 0.3164], ["O", 0.3094, 0.7266, 0.7449], ["O", 0.0317, 0.29, 0.4868], ["Nd", 0.4355, 0.1654, 0.8052], ["Si", 0.636, 0.7318, 0.3913], ["O", 0.7415, 0.7117, 0.1305], ["Si", 0.3248, 0.4321, 0.8787], ["O", 0.0166, 0.4678, 0.8138], ["O", 0.7192, 0.6275, 0.4023], ["O", 0.5832, 0.3293, 0.7603], ["O", 0.1442, 0.6667, 0.1644], ["O", 0.8257, 0.0375, 0.77], ["O", 0.5018, 0.2354, 0.9808], ["O", 0.5351, 0.9795, 0.5063], ["Si", 0.9587, 0.7809, 0.4031], ["O", 0.9849, 0.2528, 0.7004], ["O", 0.8055, 0.4311, 0.3636], ["O", 0.7435, 0.9342, 0.173], ["Si", 0.3131, 0.1506, 0.5737], ["Si", 0.5176, 0.3728, 0.2949], ["Nd", 0.9155, 0.2604, 0.8775], ["O", 0.8795, 0.8274, 0.7357], ["O", 0.7756, 0.4026, 0.8144], ["O", 0.8965, 0.1506, 0.1035], ["Si", 0.6699, 0.3331, 0.8664], ["O", 0.032, 0.3546, 0.9907], ["O", 0.8728, 0.7436, 0.3029], ["O", 0.4985, 0.7837, 0.871], ["O", 0.2087, 0.9527, 0.8688], ["Si", 0.1075, 0.9209, 0.9454]]}, "structure_after_r2scan": {"lattice_angstrom": [[12.062, -0.15, -0.001], [-0.15, 11.768, 0.235], [-0.001, 0.235, 11.963]], "sites_fractional": [["O", 0.7193, 0.2207, 0.9264], ["O", 0.9816, 0.4492, 0.6046], ["O", 0.9952, 0.6514, 0.6956], ["O", 0.2506, 0.5823, 0.3392], ["Si", 0.1731, 0.6834, 0.2949], ["O", 0.4436, 0.2052, 0.5881], ["O", 0.1234, 0.7955, 0.9869], ["Si", 0.9781, 0.2184, 0.1866], ["Si", 0.9553, 0.3118, 0.6008], ["Si", 0.4144, 0.9377, 0.4667], ["O", 0.2409, 0.1968, 0.4702], ["Nd", 0.9265, 0.967, 0.1894], ["Si", 0.3018, 0.9172, 0.2491], ["O", 0.4566, 0.0008, 0.9515], ["Si", 0.9328, 0.9497, 0.7556], ["O", 0.0698, 0.7044, 0.3781], ["Si", 0.0405, 0.5249, 0.6994], ["Si", 0.6652, 0.8343, 0.1619], ["Si", 0.167, 0.3074, 0.4532], ["Si", 0.8855, 0.7171, 0.6521], ["O", 0.3678, 0.5196, 0.7941], ["O", 0.517, 0.3397, 0.1629], ["O", 0.95, 0.749, 0.105], ["O", 0.4065, 0.9262, 0.7246], ["Si", 0.2968, 0.5926, 0.7043], ["Si", 0.0646, 0.6942, 0.0604], ["O", 0.3931, 0.4125, 0.3276], ["O", 0.7749, 0.6427, 0.6633], ["O", 0.6071, 0.7885, 0.2785], ["O", 0.3003, 0.1181, 0.0648], ["O", 0.2017, 0.473, 0.9301], ["Nd", 0.9317, 0.0856, 0.4854], ["O", 0.8422, 0.2581, 0.551], ["O", 0.864, 0.5459, 0.1854], ["O", 0.2079, 0.016, 0.245], ["O", 0.2457, 0.7989, 0.2898], ["Si", 0.4422, 0.7019, 0.5516], ["Si", 0.6951, 0.4885, 0.4049], ["O", 0.0153, 0.9888, 0.6532], ["O", 0.3254, 0.0171, 0.522], ["O", 0.6239, 0.1134, 0.7199], ["O", 0.9949, 0.9459, 0.8778], ["O", 0.9772, 0.9162, 0.3777], ["O", 0.5108, 0.076, 0.1543], ["O", 0.9566, 0.3451, 0.2273], ["Si", 0.5419, 0.8941, 0.9422], ["O", 0.6099, 0.4149, 0.9639], ["O", 0.9534, 0.1289, 0.2957], ["O", 0.7502, 0.3388, 0.1659], ["O", 0.6507, 0.9453, 0.8771], ["O", 0.3535, 0.9167, 0.1256], ["O", 0.7421, 0.0522, 0.4955], ["Si", 0.8396, 0.4116, 0.2306], ["Si", 0.0697, 0.4654, 0.9441], ["O", 0.5311, 0.6768, 0.4587], ["O", 0.4002, 0.9459, 0.3347], ["Si", 0.2738, 0.4504, 0.3665], ["O", 0.3605, 0.5953, 0.5828], ["O", 0.506, 0.726, 0.6711], ["O", 0.2659, 0.1257, 0.6854], ["O", 0.3719, 0.8118, 0.514], ["Nd", 0.6367, 0.2312, 0.5473], ["Si", 0.184, 0.0905, 0.1292], ["O", 0.1089, 0.1963, 0.1541], ["Nd", 0.6715, 0.1727, 0.1128], ["O", 0.2411, 0.4153, 0.4995], ["O", 0.0996, 0.0015, 0.0596], ["O", 0.0335, 0.5867, 0.9901], ["O", 0.9148, 0.7557, 0.523], ["O", 0.3163, 0.3032, 0.8377], ["O", 0.3959, 0.4329, 0.0003], ["O", 0.1735, 0.5452, 0.6878], ["O", 0.1761, 0.3595, 0.3239], ["O", 0.5739, 0.8474, 0.065], ["Si", 0.8536, 0.6807, 0.1823], ["Si", 0.6927, 0.0056, 0.7586], ["Si", 0.4277, 0.7976, 0.7586], ["Si", 0.6667, 0.9418, 0.5311], ["O", 0.5635, 0.2638, 0.3705], ["O", 0.659, 0.4402, 0.5298], ["Nd", 0.2154, 0.941, 0.6881], ["Si", 0.4124, 0.0381, 0.0769], ["O", 0.6785, 0.9109, 0.6631], ["Nd", 0.6425, 0.52, 0.7003], ["O", 0.6996, 0.8298, 0.4673], ["Si", 0.5007, 0.3556, 0.0284], ["O", 0.5959, 0.4793, 0.3145], ["O", 0.3047, 0.7273, 0.7449], ["O", 0.0456, 0.271, 0.5019], ["Nd", 0.437, 0.1686, 0.7986], ["Si", 0.6425, 0.7303, 0.397], ["O", 0.7405, 0.7267, 0.1289], ["Si", 0.3184, 0.4236, 0.8895], ["O", 0.0138, 0.4603, 0.8184], ["O", 0.7241, 0.6246, 0.4005], ["O", 0.5747, 0.3285, 0.7635], ["O", 0.1342, 0.6559, 0.1697], ["O", 0.8275, 0.0339, 0.7706], ["O", 0.5027, 0.2296, 0.9802], ["O", 0.5389, 0.9712, 0.5001], ["Si", 0.9605, 0.7803, 0.3992], ["O", 0.9836, 0.2473, 0.716], ["O", 0.804, 0.4254, 0.3619], ["O", 0.7398, 0.9509, 0.1697], ["Si", 0.3247, 0.1498, 0.5656], ["Si", 0.5165, 0.3673, 0.2961], ["Nd", 0.9051, 0.2682, 0.8827], ["O", 0.8824, 0.8252, 0.7316], ["O", 0.7664, 0.4055, 0.8108], ["O", 0.8981, 0.1547, 0.0946], ["Si", 0.6621, 0.3325, 0.8686], ["O", 0.015, 0.3565, 0.0051], ["O", 0.8741, 0.7491, 0.2976], ["O", 0.4858, 0.7865, 0.8799], ["O", 0.2132, 0.9659, 0.869], ["Si", 0.1121, 0.9277, 0.945]]}, "run_times": ["r²SCAN and HSE06 on the channel's crystal in our DFT code (8 atoms): 8 s on 16 vCPUs (Intel Xeon).", "melt, quench and vibrations of the glass with PET-MAD, 6 runs (116 atoms): 2,160 to 2,812 s each on 4 vCPUs (AMD EPYC).", "r²SCAN relaxation of the glass in our DFT code, 6 runs (116 atoms): 204 to 504 s each on 16 vCPUs (AMD EPYC, Intel Xeon).", "levels of the glass in our DFT code, once with HSE06 and twice with dielectric-dependent PBE0, 6 runs (116 atoms): 212 to 333 s each on 16 vCPUs (AMD EPYC).", "melt and quench of the insulator on the channel with PET-MAD, 10 runs (296 atoms): 753 to 2,595 s each on 16 vCPUs (AMD EPYC, Intel Xeon).", "r²SCAN relaxation of the stack in our DFT code, 10 runs (392 atoms): 276 to 676 s each on 16 vCPUs (AMD EPYC, Intel Xeon)."]}